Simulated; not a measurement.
{"material": "amorphous Zr₀.₉Sc₀.₁O₁.₉₅ on GaN", "family": "amorphous insulators on GaN and silicon carbide", "design": {"channel": "GaN", "host": "Zr", "guest": "Sc", "share": 0.1, "nitrogen": 0}, "what": "one periodic stack of amorphous Zr₀.₉Sc₀.₁O₁.₉₅ and GaN(0001), with two interfaces", "formula": "Ga120Sc4Zr32H18N120O79", "method": "Quenched from the melt with the learned potential PET-MAD, and partly relaxed in r²SCAN with the channel's inner planes held. The barriers use this stack's line-up, HSE06 edges for the channel, and dielectric-dependent PBE0 edges for the vibrating glass. The channel is two mirrored halves, whose backs are capped with hydrogen and face each other across a gap.", "check_against_measurements": {"summary": "Barriers for holes were compared with 18 photoemission values from three groups, mostly of simple oxides on GaN. A change of insulator within one group's values was 0.63 eV off, against 1.03 eV for predicting no change, but among the metal oxides alone it was hardly better than predicting no change. Barriers for electrons failed the same check (1.6 eV off, no better than no change), and oxynitrides, the interface's own dipole and the other properties are unchecked.", "properties": {"barrier for holes": {"bar": "missed, with an error in a change of 0.63 eV, where 0.5 was allowed and predicting no change gives 1.03", "least_change_taken_as_resolved": "0.65 eV"}}, "failed": {"barrier for electrons": "an error in a change of 1.63 eV, against a bar of 0.50 and 1.60 for predicting no change"}}, "known_limit": "Against 12 measured cases on GaN and SiC, ten of this method's conduction edges were within about 0.8 eV, as often high as low. MgO's was about 3 eV too low, and that of an oxide of Al and Ti 1.5 eV too high. So a change in the barrier for electrons between insulators was no better than predicting none.", "caveats": ["By our own rule, a cell is partly crystallised if its cations' strongest Bragg peak is over half a perfect crystal's. Glassy ones have 0.15 to 0.4 of it, and some lie between.", "The hybrid's gaps of these glasses can miss those of real films by about 2 eV either way. Silica's is 9.9 eV against a measured 8.9 (Afanas'ev and Stesmans, 2000), and MgO's barriers on GaN are 2.3 eV for holes and 0.1 for electrons, against a measured 1.2 and 2.8 (Supardan and colleagues, 2019)."], "against_photoemission": "This very pair wasn't compared. In the check's ZrO₂ on GaN, the insulator's conduction edge over the channel's valence edge is 0.32 eV below one group's measured value, and the barrier for holes is 0.75 eV above one group's measured value. This design may miss by another amount.", "quench_ps": 13.8, "partly_crystallised": false, "strongest_bragg_peak_of_the_cations": 0.251, "barriers_ev": {"electrons": 1.186, "holes": 1.279}, "r2scan_gap_at_one_k_point_ev": 2.18, "largest_force_left_ev_angstrom": 0.067, "structure_from_learned_potential": {"lattice_angstrom": [[9.567, 5.524, 0.0], [-9.567, 5.524, 0.0], [0.0, 0.0, 44.656]], "sites_fractional": [["Ga", 0.0027, 0.5047, 0.6301], ["Ga", 0.1634, 0.8328, 0.626], ["Ga", 0.0027, 0.0069, 0.6287], ["Ga", 0.1711, 0.34, 0.6296], ["Ga", 0.3346, 0.6706, 0.6277], ["Ga", 0.3344, 0.1695, 0.6278], ["Ga", 0.501, 0.5048, 0.6268], ["Ga", 0.6688, 0.8381, 0.6286], ["Ga", 0.5063, 0.0074, 0.6296], ["Ga", 0.6694, 0.3407, 0.6307], ["Ga", 0.8342, 0.6705, 0.6277], ["Ga", 0.8379, 0.1746, 0.6305], ["N", 0.1673, 0.6684, 0.6135], ["N", 0.3355, 0.0016, 0.6144], ["N", 0.1691, 0.1724, 0.6142], ["N", 0.3347, 0.5029, 0.6133], ["N", 0.5027, 0.8398, 0.6146], ["N", 0.5021, 0.3365, 0.6146], ["N", 0.6684, 0.6713, 0.6137], ["N", 0.8358, 0.0072, 0.6144], ["N", 0.6717, 0.175, 0.6155], ["N", 0.8348, 0.5038, 0.6146], ["N", 0.9982, 0.8382, 0.6136], ["N", 0.0036, 0.3373, 0.6148], ["Ga", 0.1664, 0.666, 0.5701], ["Ga", 0.3341, 0.0002, 0.5704], ["Ga", 0.1667, 0.1676, 0.5704], ["Ga", 0.3329, 0.4997, 0.57], ["Ga", 0.5005, 0.8345, 0.5706], ["Ga", 0.5007, 0.3335, 0.5705], ["Ga", 0.6671, 0.6676, 0.5701], ["Ga", 0.8339, 0.0015, 0.5707], ["Ga", 0.668, 0.1681, 0.5711], ["Ga", 0.8336, 0.4999, 0.5708], ["Ga", 0.9993, 0.8341, 0.5699], ["Ga", 0.0004, 0.3336, 0.571], ["N", 0.0, 0.5, 0.5558], ["N", 0.1667, 0.8333, 0.5558], ["N", 0.0, 0.0, 0.5558], ["N", 0.1667, 0.3333, 0.5558], ["N", 0.3333, 0.6667, 0.5558], ["N", 0.3333, 0.1667, 0.5558], ["N", 0.5, 0.5, 0.5558], ["N", 0.6667, 0.8333, 0.5558], ["N", 0.5, 0.0, 0.5558], ["N", 0.6667, 0.3333, 0.5558], ["N", 0.8333, 0.6667, 0.5558], ["N", 0.8333, 0.1667, 0.5558], ["Ga", 0.0, 0.5, 0.512], ["Ga", 0.1667, 0.8333, 0.512], ["Ga", 0.0, 0.0, 0.512], ["Ga", 0.1667, 0.3333, 0.512], ["Ga", 0.3333, 0.6667, 0.512], ["Ga", 0.3333, 0.1667, 0.512], ["Ga", 0.5, 0.5, 0.512], ["Ga", 0.6667, 0.8333, 0.512], ["Ga", 0.5, 0.0, 0.512], ["Ga", 0.6667, 0.3333, 0.512], ["Ga", 0.8333, 0.6667, 0.512], ["Ga", 0.8333, 0.1667, 0.512], ["N", 0.1667, 0.6667, 0.4976], ["N", 0.3333, 1.0, 0.4976], ["N", 0.1667, 0.1667, 0.4976], ["N", 0.3333, 0.5, 0.4976], ["N", 0.5, 0.8333, 0.4976], ["N", 0.5, 0.3333, 0.4976], ["N", 0.6667, 0.6667, 0.4976], ["N", 0.8333, 1.0, 0.4976], ["N", 0.6667, 0.1667, 0.4976], ["N", 0.8333, 0.5, 0.4976], ["N", 0.0, 0.8333, 0.4976], ["N", 1.0, 0.3333, 0.4976], ["Ga", 0.1667, 0.6667, 0.4538], ["Ga", 0.3333, 1.0, 0.4538], ["Ga", 0.1667, 0.1667, 0.4538], ["Ga", 0.3333, 0.5, 0.4538], ["Ga", 0.5, 0.8333, 0.4538], ["Ga", 0.5, 0.3333, 0.4538], ["Ga", 0.6667, 0.6667, 0.4538], ["Ga", 0.8333, 1.0, 0.4538], ["Ga", 0.6667, 0.1667, 0.4538], ["Ga", 0.8333, 0.5, 0.4538], ["Ga", 0.0, 0.8333, 0.4538], ["Ga", 1.0, 0.3333, 0.4538], ["N", 0.0, 0.5, 0.4395], ["N", 0.1667, 0.8333, 0.4395], ["N", 0.0, 0.0, 0.4395], ["N", 0.1667, 0.3333, 0.4395], ["N", 0.3333, 0.6667, 0.4395], ["N", 0.3333, 0.1667, 0.4395], ["N", 0.5, 0.5, 0.4395], ["N", 0.6667, 0.8333, 0.4395], ["N", 0.5, 0.0, 0.4395], ["N", 0.6667, 0.3333, 0.4395], ["N", 0.8333, 0.6667, 0.4395], ["N", 0.8333, 0.1667, 0.4395], ["Ga", 0.0, 0.5, 0.3957], ["Ga", 0.1667, 0.8333, 0.3957], ["Ga", 0.0, 0.0, 0.3957], ["Ga", 0.1667, 0.3333, 0.3957], ["Ga", 0.3333, 0.6667, 0.3957], ["Ga", 0.3333, 0.1667, 0.3957], ["Ga", 0.5, 0.5, 0.3957], ["Ga", 0.6667, 0.8333, 0.3957], ["Ga", 0.5, 0.0, 0.3957], ["Ga", 0.6667, 0.3333, 0.3957], ["Ga", 0.8333, 0.6667, 0.3957], ["Ga", 0.8333, 0.1667, 0.3957], ["N", 0.1667, 0.6667, 0.3813], ["N", 0.3333, 1.0, 0.3813], ["N", 0.1667, 0.1667, 0.3813], ["N", 0.3333, 0.5, 0.3813], ["N", 0.5, 0.8333, 0.3813], ["N", 0.5, 0.3333, 0.3813], ["N", 0.6667, 0.6667, 0.3813], ["N", 0.8333, 1.0, 0.3813], ["N", 0.6667, 0.1667, 0.3813], ["N", 0.8333, 0.5, 0.3813], ["N", 0.0, 0.8333, 0.3813], ["N", 1.0, 0.3333, 0.3813], ["H", 0.3333, 1.0, 0.3585], ["H", 0.1667, 0.1667, 0.3585], ["H", 0.3333, 0.5, 0.3585], ["H", 0.5, 0.8333, 0.3585], ["H", 0.6667, 0.6667, 0.3585], ["H", 0.6667, 0.1667, 0.3585], ["H", 0.8333, 0.5, 0.3585], ["H", 0.0, 0.8333, 0.3585], ["H", 1.0, 0.3333, 0.3585], ["Ga", 0.004, 0.4966, 0.0011], ["Ga", 0.1733, 0.8308, 0.9996], ["Ga", 0.0046, 0.9992, 0.0006], ["Ga", 0.1694, 0.33, 0.0001], ["Ga", 0.3332, 0.6588, 0.9993], ["Ga", 0.3378, 0.1655, 0.0015], ["Ga", 0.5049, 0.5028, 0.9993], ["Ga", 0.6753, 0.8336, 0.9996], ["Ga", 0.5028, 0.9976, 0.0], ["Ga", 0.6686, 0.3319, 0.0024], ["Ga", 0.8366, 0.662, 0.0004], ["Ga", 0.8378, 0.1662, 0.0011], ["N", 0.17, 0.6644, 0.0144], ["N", 0.3364, 0.9974, 0.0147], ["N", 0.1703, 0.165, 0.0146], ["N", 0.3356, 0.4967, 0.0143], ["N", 0.5026, 0.8287, 0.0126], ["N", 0.5027, 0.3356, 0.0147], ["N", 0.6729, 0.6667, 0.0146], ["N", 0.8385, 0.9991, 0.0151], ["N", 0.6681, 0.1632, 0.0147], ["N", 0.8374, 0.4971, 0.0152], ["N", 0.0051, 0.8312, 0.0136], ["N", 0.0049, 0.3318, 0.0151], ["Ga", 0.1673, 0.6666, 0.0581], ["Ga", 0.3335, 0.9994, 0.0583], ["Ga", 0.1669, 0.1667, 0.0582], ["Ga", 0.3337, 0.4996, 0.0579], ["Ga", 0.5004, 0.8325, 0.0574], ["Ga", 0.5002, 0.3343, 0.0583], ["Ga", 0.6675, 0.6667, 0.058], ["Ga", 0.8339, 0.9996, 0.0583], ["Ga", 0.6668, 0.1658, 0.0583], ["Ga", 0.8342, 0.5001, 0.0586], ["Ga", 0.0008, 0.8331, 0.0577], ["Ga", 0.0008, 0.3331, 0.0584], ["N", 0.0, 0.5, 0.0725], ["N", 0.1667, 0.8333, 0.0725], ["N", 0.0, 0.0, 0.0725], ["N", 0.1667, 0.3333, 0.0725], ["N", 0.3333, 0.6667, 0.0725], ["N", 0.3333, 0.1667, 0.0725], ["N", 0.5, 0.5, 0.0725], ["N", 0.6667, 0.8333, 0.0725], ["N", 0.5, 0.0, 0.0725], ["N", 0.6667, 0.3333, 0.0725], ["N", 0.8333, 0.6667, 0.0725], ["N", 0.8333, 0.1667, 0.0725], ["Ga", 0.0, 0.5, 0.1163], ["Ga", 0.1667, 0.8333, 0.1163], ["Ga", 0.0, 0.0, 0.1163], ["Ga", 0.1667, 0.3333, 0.1163], ["Ga", 0.3333, 0.6667, 0.1163], ["Ga", 0.3333, 0.1667, 0.1163], ["Ga", 0.5, 0.5, 0.1163], ["Ga", 0.6667, 0.8333, 0.1163], ["Ga", 0.5, 0.0, 0.1163], ["Ga", 0.6667, 0.3333, 0.1163], ["Ga", 0.8333, 0.6667, 0.1163], ["Ga", 0.8333, 0.1667, 0.1163], ["N", 0.1667, 0.6667, 0.1307], ["N", 0.3333, 1.0, 0.1307], ["N", 0.1667, 0.1667, 0.1307], ["N", 0.3333, 0.5, 0.1307], ["N", 0.5, 0.8333, 0.1307], ["N", 0.5, 0.3333, 0.1307], ["N", 0.6667, 0.6667, 0.1307], ["N", 0.8333, 1.0, 0.1307], ["N", 0.6667, 0.1667, 0.1307], ["N", 0.8333, 0.5, 0.1307], ["N", 0.0, 0.8333, 0.1307], ["N", 1.0, 0.3333, 0.1307], ["Ga", 0.1667, 0.6667, 0.1745], ["Ga", 0.3333, 1.0, 0.1745], ["Ga", 0.1667, 0.1667, 0.1745], ["Ga", 0.3333, 0.5, 0.1745], ["Ga", 0.5, 0.8333, 0.1745], ["Ga", 0.5, 0.3333, 0.1745], ["Ga", 0.6667, 0.6667, 0.1745], ["Ga", 0.8333, 1.0, 0.1745], ["Ga", 0.6667, 0.1667, 0.1745], ["Ga", 0.8333, 0.5, 0.1745], ["Ga", 0.0, 0.8333, 0.1745], ["Ga", 1.0, 0.3333, 0.1745], ["N", 0.0, 0.5, 0.1888], ["N", 0.1667, 0.8333, 0.1888], ["N", 0.0, 0.0, 0.1888], ["N", 0.1667, 0.3333, 0.1888], ["N", 0.3333, 0.6667, 0.1888], ["N", 0.3333, 0.1667, 0.1888], ["N", 0.5, 0.5, 0.1888], ["N", 0.6667, 0.8333, 0.1888], ["N", 0.5, 0.0, 0.1888], ["N", 0.6667, 0.3333, 0.1888], ["N", 0.8333, 0.6667, 0.1888], ["N", 0.8333, 0.1667, 0.1888], ["Ga", 0.0, 0.5, 0.2326], ["Ga", 0.1667, 0.8333, 0.2326], ["Ga", 0.0, 0.0, 0.2326], ["Ga", 0.1667, 0.3333, 0.2326], ["Ga", 0.3333, 0.6667, 0.2326], ["Ga", 0.3333, 0.1667, 0.2326], ["Ga", 0.5, 0.5, 0.2326], ["Ga", 0.6667, 0.8333, 0.2326], ["Ga", 0.5, 0.0, 0.2326], ["Ga", 0.6667, 0.3333, 0.2326], ["Ga", 0.8333, 0.6667, 0.2326], ["Ga", 0.8333, 0.1667, 0.2326], ["N", 0.1667, 0.6667, 0.247], ["N", 0.3333, 1.0, 0.247], ["N", 0.1667, 0.1667, 0.247], ["N", 0.3333, 0.5, 0.247], ["N", 0.5, 0.8333, 0.247], ["N", 0.5, 0.3333, 0.247], ["N", 0.6667, 0.6667, 0.247], ["N", 0.8333, 1.0, 0.247], ["N", 0.6667, 0.1667, 0.247], ["N", 0.8333, 0.5, 0.247], ["N", 0.0, 0.8333, 0.247], ["N", 1.0, 0.3333, 0.247], ["H", 0.3333, 1.0, 0.2698], ["H", 0.1667, 0.1667, 0.2698], ["H", 0.3333, 0.5, 0.2698], ["H", 0.5, 0.8333, 0.2698], ["H", 0.6667, 0.6667, 0.2698], ["H", 0.6667, 0.1667, 0.2698], ["H", 0.8333, 0.5, 0.2698], ["H", 0.0, 0.8333, 0.2698], ["H", 1.0, 0.3333, 0.2698], ["O", 0.7542, 0.6529, 0.7955], ["O", 0.5115, 0.5206, 0.6687], ["Zr", 0.3744, 0.552, 0.6976], ["O", 0.6319, 0.3693, 0.7854], ["O", 0.4137, 0.2454, 0.9077], ["Zr", 0.5664, 0.1782, 0.8105], ["O", 0.571, 0.0114, 0.7867], ["O", 0.1569, 0.5588, 0.8396], ["O", 0.0301, 0.1434, 0.9072], ["O", 0.4264, 0.7679, 0.8436], ["Zr", 0.2314, 0.9742, 0.7562], ["O", 0.9447, 0.2327, 0.8516], ["Zr", 0.3364, 0.552, 0.818], ["O", 0.0481, 0.9024, 0.7773], ["O", 0.3529, 0.1731, 0.9603], ["O", 0.691, 0.8566, 0.6692], ["O", 0.6948, 0.3035, 0.907], ["O", 0.5075, 0.0372, 0.671], ["Zr", 0.2842, 0.0168, 0.8699], ["O", 0.0375, 0.0103, 0.8529], ["O", 0.7783, 0.2489, 0.8005], ["O", 0.6689, 0.3325, 0.961], ["O", 0.2012, 0.4677, 0.7261], ["O", 0.5132, 0.7831, 0.9113], ["O", 0.2124, 0.6549, 0.9044], ["Zr", 0.7715, 0.1058, 0.7678], ["O", 0.4207, 0.9892, 0.9008], ["Zr", 0.1635, 0.3213, 0.7596], ["O", 0.5198, 0.5515, 0.9597], ["O", 0.8852, 0.4321, 0.8486], ["Zr", 0.6189, 0.6816, 0.9279], ["O", 0.6401, 0.0971, 0.8505], ["Zr", 0.1873, 0.64, 0.7477], ["O", 0.2228, 0.1717, 0.753], ["O", 0.8461, 0.1812, 0.6734], ["O", 0.8779, 0.872, 0.7205], ["O", 0.8296, 0.6656, 0.6704], ["O", 0.305, 0.6419, 0.9575], ["Zr", 0.4894, 0.394, 0.8709], ["O", 0.1844, 0.3486, 0.6721], ["O", 0.3408, 0.6563, 0.6679], ["O", 0.8541, 0.6506, 0.9591], ["Zr", 0.9973, 0.3791, 0.8145], ["O", 0.9237, 0.5198, 0.7915], ["Sc", 0.3165, 0.981, 0.6873], ["Zr", 0.5789, 0.9032, 0.8702], ["O", 0.3682, 0.4216, 0.7794], ["O", 0.1646, 0.4972, 0.7831], ["O", 0.0014, 0.4788, 0.9594], ["O", 0.3008, 0.2083, 0.8581], ["Zr", 0.7749, 0.514, 0.8193], ["O", 0.618, 0.3769, 0.728], ["O", 0.572, 0.6384, 0.7246], ["Zr", 0.1565, 0.4689, 0.9277], ["Zr", 0.5166, 0.1754, 0.9333], ["Zr", 0.0544, 0.6148, 0.8698], ["O", 0.2456, 0.3751, 0.9007], ["O", 0.3981, 0.1351, 0.7827], ["Zr", 0.6609, 0.5272, 0.6956], ["O", 0.1822, 0.8238, 0.9571], ["O", 0.0062, 0.0212, 0.6706], ["O", 0.251, 0.8122, 0.7778], ["Sc", 0.0132, 0.3656, 0.6963], ["O", 0.7531, 0.9029, 0.7744], ["O", 0.379, 0.7258, 0.7266], ["O", 0.4532, 0.5163, 0.8458], ["O", 0.486, 0.9966, 0.9581], ["O", 0.7127, 0.8515, 0.9587], ["O", 0.6061, 0.3449, 0.8439], ["O", 0.1553, 0.9915, 0.7131], ["O", 0.8385, 0.6285, 0.7313], ["Zr", 0.8469, 0.471, 0.9334], ["O", 0.0231, 0.1931, 0.7209], ["Zr", 0.3544, 0.8149, 0.9307], ["O", 0.1463, 0.8201, 0.8641], ["O", 0.3931, 0.0156, 0.8337], ["Zr", 0.1169, 0.2161, 0.8611], ["Zr", 0.4426, 0.3118, 0.7575], ["O", 0.7121, 0.845, 0.858], ["Zr", 0.8541, 0.0316, 0.9325], ["O", 0.1665, 0.9976, 0.9107], ["Sc", 0.3994, 0.8606, 0.8072], ["Zr", 0.559, 0.7866, 0.7483], ["Zr", 0.8788, 0.8325, 0.8651], ["Zr", 0.7942, 0.244, 0.8751], ["O", 0.0005, 0.4942, 0.6703], ["O", 0.1425, 0.8273, 0.6672], ["O", 0.6209, 0.5448, 0.8996], ["Zr", 0.8572, 0.7989, 0.7646], ["O", 0.8469, 0.8349, 0.911], ["O", 0.9916, 0.4872, 0.7331], ["O", 0.3161, 0.1503, 0.6691], ["O", 0.3648, 0.3585, 0.7168], ["O", 0.1392, 0.7776, 0.7275], ["O", 0.973, 0.4137, 0.9041], ["Sc", 0.6095, 0.1916, 0.703], ["Zr", 0.8287, 0.001, 0.6942], ["O", 0.1792, 0.3293, 0.9583], ["O", 0.6796, 0.9806, 0.7277], ["Zr", 0.1902, 0.1845, 0.6992], ["O", 0.6603, 0.3581, 0.6728], ["O", 0.7421, 0.0631, 0.9006], ["Zr", 0.0205, 0.8291, 0.9345], ["O", 0.7576, 0.2427, 0.737], ["O", 0.4217, 0.0889, 0.7249], ["O", 0.8508, 0.1612, 0.9608], ["O", 0.4414, 0.7122, 0.7865], ["O", 0.1761, 0.3435, 0.8249], ["Zr", 0.9954, 0.7919, 0.6997], ["O", 0.9595, 0.6513, 0.909], ["Zr", 0.8107, 0.4419, 0.752], ["O", 0.8776, 0.6603, 0.8517], ["O", 0.9775, 0.2224, 0.7815], ["O", 0.0213, 0.0024, 0.9585], ["Zr", 0.2195, 0.1998, 0.929]]}, "structure_after_r2scan": {"lattice_angstrom": [[9.567, 5.524, 0.0], [-9.567, 5.524, 0.0], [0.0, 0.0, 44.656]], "sites_fractional": [["Ga", 0.9994, 0.5005, 0.6305], ["Ga", 0.1559, 0.8292, 0.6263], ["Ga", 0.9984, 0.0057, 0.6289], ["Ga", 0.1679, 0.3376, 0.6295], ["Ga", 0.3313, 0.6684, 0.6269], ["Ga", 0.3296, 0.166, 0.6281], ["Ga", 0.4975, 0.5034, 0.6264], ["Ga", 0.6659, 0.8364, 0.6283], ["Ga", 0.5004, 0.0039, 0.6291], ["Ga", 0.664, 0.3371, 0.6305], ["Ga", 0.8293, 0.6672, 0.6293], ["Ga", 0.8331, 0.1715, 0.6307], ["N", 0.1626, 0.666, 0.6137], ["N", 0.3293, 0.9978, 0.6143], ["N", 0.1656, 0.1701, 0.6142], ["N", 0.3311, 0.5006, 0.613], ["N", 0.4998, 0.8377, 0.6143], ["N", 0.4974, 0.3339, 0.6146], ["N", 0.6662, 0.6696, 0.6138], ["N", 0.8324, 0.0059, 0.6142], ["N", 0.6672, 0.1723, 0.6154], ["N", 0.8316, 0.5017, 0.6154], ["N", 0.9916, 0.8353, 0.614], ["N", 0.0, 0.3341, 0.6149], ["Ga", 0.1656, 0.6658, 0.5702], ["Ga", 0.3332, 0.9997, 0.5704], ["Ga", 0.1664, 0.1675, 0.5705], ["Ga", 0.3324, 0.4993, 0.5698], ["Ga", 0.5003, 0.8343, 0.5704], ["Ga", 0.5001, 0.3331, 0.5705], ["Ga", 0.6674, 0.6676, 0.5702], ["Ga", 0.8336, 0.0015, 0.5707], ["Ga", 0.6675, 0.1679, 0.5711], ["Ga", 0.8333, 0.5001, 0.5712], ["Ga", 0.998, 0.8336, 0.5702], ["Ga", 1.0, 0.3331, 0.5711], ["N", 0.0, 0.5, 0.5558], ["N", 0.1667, 0.8333, 0.5558], ["N", 0.0, 0.0, 0.5558], ["N", 0.1667, 0.3333, 0.5558], ["N", 0.3333, 0.6667, 0.5558], ["N", 0.3333, 0.1667, 0.5558], ["N", 0.5, 0.5, 0.5558], ["N", 0.6667, 0.8333, 0.5558], ["N", 0.5, 0.0, 0.5558], ["N", 0.6667, 0.3333, 0.5558], ["N", 0.8333, 0.6667, 0.5558], ["N", 0.8333, 0.1667, 0.5558], ["Ga", 0.0, 0.5, 0.512], ["Ga", 0.1667, 0.8333, 0.512], ["Ga", 0.0, 0.0, 0.512], ["Ga", 0.1667, 0.3333, 0.512], ["Ga", 0.3333, 0.6667, 0.512], ["Ga", 0.3333, 0.1667, 0.512], ["Ga", 0.5, 0.5, 0.512], ["Ga", 0.6667, 0.8333, 0.512], ["Ga", 0.5, 0.0, 0.512], ["Ga", 0.6667, 0.3333, 0.512], ["Ga", 0.8333, 0.6667, 0.512], ["Ga", 0.8333, 0.1667, 0.512], ["N", 0.1667, 0.6667, 0.4976], ["N", 0.3333, 1.0, 0.4976], ["N", 0.1667, 0.1667, 0.4976], ["N", 0.3333, 0.5, 0.4976], ["N", 0.5, 0.8333, 0.4976], ["N", 0.5, 0.3333, 0.4976], ["N", 0.6667, 0.6667, 0.4976], ["N", 0.8333, 1.0, 0.4976], ["N", 0.6667, 0.1667, 0.4976], ["N", 0.8333, 0.5, 0.4976], ["N", 0.0, 0.8333, 0.4976], ["N", 1.0, 0.3333, 0.4976], ["Ga", 0.1667, 0.6667, 0.4538], ["Ga", 0.3333, 1.0, 0.4538], ["Ga", 0.1667, 0.1667, 0.4538], ["Ga", 0.3333, 0.5, 0.4538], ["Ga", 0.5, 0.8333, 0.4538], ["Ga", 0.5, 0.3333, 0.4538], ["Ga", 0.6667, 0.6667, 0.4538], ["Ga", 0.8333, 1.0, 0.4538], ["Ga", 0.6667, 0.1667, 0.4538], ["Ga", 0.8333, 0.5, 0.4538], ["Ga", 0.0, 0.8333, 0.4538], ["Ga", 1.0, 0.3333, 0.4538], ["N", 0.0, 0.5, 0.4395], ["N", 0.1667, 0.8333, 0.4395], ["N", 0.0, 0.0, 0.4395], ["N", 0.1667, 0.3333, 0.4395], ["N", 0.3333, 0.6667, 0.4395], ["N", 0.3333, 0.1667, 0.4395], ["N", 0.5, 0.5, 0.4395], ["N", 0.6667, 0.8333, 0.4395], ["N", 0.5, 0.0, 0.4395], ["N", 0.6667, 0.3333, 0.4395], ["N", 0.8333, 0.6667, 0.4395], ["N", 0.8333, 0.1667, 0.4395], ["Ga", 0.0, 0.5, 0.3957], ["Ga", 0.1667, 0.8333, 0.3957], ["Ga", 0.0, 0.0, 0.3957], ["Ga", 0.1667, 0.3333, 0.3957], ["Ga", 0.3333, 0.6667, 0.3957], ["Ga", 0.3333, 0.1667, 0.3957], ["Ga", 0.5, 0.5, 0.3957], ["Ga", 0.6667, 0.8333, 0.3957], ["Ga", 0.5, 0.0, 0.3957], ["Ga", 0.6667, 0.3333, 0.3957], ["Ga", 0.8333, 0.6667, 0.3957], ["Ga", 0.8333, 0.1667, 0.3957], ["N", 0.1667, 0.6667, 0.3813], ["N", 0.3333, 1.0, 0.3813], ["N", 0.1667, 0.1667, 0.3813], ["N", 0.3333, 0.5, 0.3813], ["N", 0.5, 0.8333, 0.3813], ["N", 0.5, 0.3333, 0.3813], ["N", 0.6667, 0.6667, 0.3813], ["N", 0.8333, 1.0, 0.3813], ["N", 0.6667, 0.1667, 0.3813], ["N", 0.8333, 0.5, 0.3813], ["N", 0.0, 0.8333, 0.3813], ["N", 1.0, 0.3333, 0.3813], ["H", 0.3333, 1.0, 0.3585], ["H", 0.1667, 0.1667, 0.3585], ["H", 0.3333, 0.5, 0.3585], ["H", 0.5, 0.8333, 0.3585], ["H", 0.6667, 0.6667, 0.3585], ["H", 0.6667, 0.1667, 0.3585], ["H", 0.8333, 0.5, 0.3585], ["H", 0.0, 0.8333, 0.3585], ["H", 1.0, 0.3333, 0.3585], ["Ga", 0.0035, 0.4964, 0.001], ["Ga", 0.1699, 0.831, 0.9984], ["Ga", 0.0028, 0.9997, 0.9991], ["Ga", 0.1678, 0.3291, 0.9994], ["Ga", 0.3312, 0.6582, 0.9993], ["Ga", 0.3365, 0.1664, 0.0006], ["Ga", 0.504, 0.5041, 0.9983], ["Ga", 0.674, 0.834, 0.9987], ["Ga", 0.5008, 0.9974, 0.9996], ["Ga", 0.6667, 0.3317, 0.0025], ["Ga", 0.8341, 0.6616, 0.9998], ["Ga", 0.8366, 0.1658, 0.9998], ["N", 0.1687, 0.6656, 0.0141], ["N", 0.3343, 0.9977, 0.0141], ["N", 0.1686, 0.1641, 0.014], ["N", 0.3341, 0.4959, 0.0139], ["N", 0.5014, 0.8288, 0.0122], ["N", 0.501, 0.3362, 0.0143], ["N", 0.6713, 0.6674, 0.0142], ["N", 0.8374, 0.9994, 0.0144], ["N", 0.6674, 0.1628, 0.0142], ["N", 0.8366, 0.4973, 0.0148], ["N", 0.0029, 0.8317, 0.0129], ["N", 0.0034, 0.3306, 0.0147], ["Ga", 0.1671, 0.667, 0.0579], ["Ga", 0.3331, 0.9994, 0.0579], ["Ga", 0.1666, 0.1664, 0.0579], ["Ga", 0.3335, 0.4993, 0.0577], ["Ga", 0.5004, 0.8326, 0.0572], ["Ga", 0.4997, 0.3344, 0.0581], ["Ga", 0.6672, 0.6669, 0.0577], ["Ga", 0.834, 0.9998, 0.0579], ["Ga", 0.6669, 0.1657, 0.0581], ["Ga", 0.8342, 0.5002, 0.0584], ["Ga", 0.0006, 0.8334, 0.0573], ["Ga", 0.0006, 0.3327, 0.0581], ["N", 0.0, 0.5, 0.0725], ["N", 0.1667, 0.8333, 0.0725], ["N", 0.0, 0.0, 0.0725], ["N", 0.1667, 0.3333, 0.0725], ["N", 0.3333, 0.6667, 0.0725], ["N", 0.3333, 0.1667, 0.0725], ["N", 0.5, 0.5, 0.0725], ["N", 0.6667, 0.8333, 0.0725], ["N", 0.5, 0.0, 0.0725], ["N", 0.6667, 0.3333, 0.0725], ["N", 0.8333, 0.6667, 0.0725], ["N", 0.8333, 0.1667, 0.0725], ["Ga", 0.0, 0.5, 0.1163], ["Ga", 0.1667, 0.8333, 0.1163], ["Ga", 0.0, 0.0, 0.1163], ["Ga", 0.1667, 0.3333, 0.1163], ["Ga", 0.3333, 0.6667, 0.1163], ["Ga", 0.3333, 0.1667, 0.1163], ["Ga", 0.5, 0.5, 0.1163], ["Ga", 0.6667, 0.8333, 0.1163], ["Ga", 0.5, 0.0, 0.1163], ["Ga", 0.6667, 0.3333, 0.1163], ["Ga", 0.8333, 0.6667, 0.1163], ["Ga", 0.8333, 0.1667, 0.1163], ["N", 0.1667, 0.6667, 0.1307], ["N", 0.3333, 1.0, 0.1307], ["N", 0.1667, 0.1667, 0.1307], ["N", 0.3333, 0.5, 0.1307], ["N", 0.5, 0.8333, 0.1307], ["N", 0.5, 0.3333, 0.1307], ["N", 0.6667, 0.6667, 0.1307], ["N", 0.8333, 1.0, 0.1307], ["N", 0.6667, 0.1667, 0.1307], ["N", 0.8333, 0.5, 0.1307], ["N", 0.0, 0.8333, 0.1307], ["N", 1.0, 0.3333, 0.1307], ["Ga", 0.1667, 0.6667, 0.1745], ["Ga", 0.3333, 1.0, 0.1745], ["Ga", 0.1667, 0.1667, 0.1745], ["Ga", 0.3333, 0.5, 0.1745], ["Ga", 0.5, 0.8333, 0.1745], ["Ga", 0.5, 0.3333, 0.1745], ["Ga", 0.6667, 0.6667, 0.1745], ["Ga", 0.8333, 1.0, 0.1745], ["Ga", 0.6667, 0.1667, 0.1745], ["Ga", 0.8333, 0.5, 0.1745], ["Ga", 0.0, 0.8333, 0.1745], ["Ga", 1.0, 0.3333, 0.1745], ["N", 0.0, 0.5, 0.1888], ["N", 0.1667, 0.8333, 0.1888], ["N", 0.0, 0.0, 0.1888], ["N", 0.1667, 0.3333, 0.1888], ["N", 0.3333, 0.6667, 0.1888], ["N", 0.3333, 0.1667, 0.1888], ["N", 0.5, 0.5, 0.1888], ["N", 0.6667, 0.8333, 0.1888], ["N", 0.5, 0.0, 0.1888], ["N", 0.6667, 0.3333, 0.1888], ["N", 0.8333, 0.6667, 0.1888], ["N", 0.8333, 0.1667, 0.1888], ["Ga", 0.0, 0.5, 0.2326], ["Ga", 0.1667, 0.8333, 0.2326], ["Ga", 0.0, 0.0, 0.2326], ["Ga", 0.1667, 0.3333, 0.2326], ["Ga", 0.3333, 0.6667, 0.2326], ["Ga", 0.3333, 0.1667, 0.2326], ["Ga", 0.5, 0.5, 0.2326], ["Ga", 0.6667, 0.8333, 0.2326], ["Ga", 0.5, 0.0, 0.2326], ["Ga", 0.6667, 0.3333, 0.2326], ["Ga", 0.8333, 0.6667, 0.2326], ["Ga", 0.8333, 0.1667, 0.2326], ["N", 0.1667, 0.6667, 0.247], ["N", 0.3333, 1.0, 0.247], ["N", 0.1667, 0.1667, 0.247], ["N", 0.3333, 0.5, 0.247], ["N", 0.5, 0.8333, 0.247], ["N", 0.5, 0.3333, 0.247], ["N", 0.6667, 0.6667, 0.247], ["N", 0.8333, 1.0, 0.247], ["N", 0.6667, 0.1667, 0.247], ["N", 0.8333, 0.5, 0.247], ["N", 0.0, 0.8333, 0.247], ["N", 1.0, 0.3333, 0.247], ["H", 0.3333, 1.0, 0.2698], ["H", 0.1667, 0.1667, 0.2698], ["H", 0.3333, 0.5, 0.2698], ["H", 0.5, 0.8333, 0.2698], ["H", 0.6667, 0.6667, 0.2698], ["H", 0.6667, 0.1667, 0.2698], ["H", 0.8333, 0.5, 0.2698], ["H", 0.0, 0.8333, 0.2698], ["H", 1.0, 0.3333, 0.2698], ["O", 0.7809, 0.706, 0.8111], ["O", 0.5073, 0.5236, 0.6679], ["Zr", 0.3572, 0.5406, 0.6964], ["O", 0.6243, 0.4061, 0.7865], ["O", 0.4025, 0.221, 0.9046], ["Zr", 0.5522, 0.1873, 0.8111], ["O", 0.5602, 0.0153, 0.7872], ["O", 0.1395, 0.5425, 0.8396], ["O", 0.0267, 0.1459, 0.9036], ["O", 0.4088, 0.7651, 0.8426], ["Zr", 0.2309, 0.9796, 0.7547], ["O", 0.9242, 0.2232, 0.8485], ["Zr", 0.3152, 0.5468, 0.8168], ["O", 0.039, 0.9074, 0.7736], ["O", 0.3501, 0.1745, 0.9591], ["O", 0.6905, 0.8584, 0.6687], ["O", 0.6902, 0.3015, 0.9074], ["O", 0.4938, 0.0287, 0.6702], ["Zr", 0.2826, 0.0122, 0.8711], ["O", 0.9957, 0.9904, 0.8451], ["O", 0.7591, 0.2682, 0.7935], ["O", 0.6636, 0.3288, 0.9612], ["O", 0.1859, 0.4529, 0.7266], ["O", 0.5003, 0.7781, 0.9118], ["O", 0.2071, 0.646, 0.9043], ["Zr", 0.7489, 0.0962, 0.7663], ["O", 0.4163, 0.9766, 0.8998], ["Zr", 0.14, 0.3098, 0.7615], ["O", 0.5195, 0.5496, 0.9584], ["O", 0.8667, 0.4213, 0.848], ["Zr", 0.6121, 0.6822, 0.9264], ["O", 0.6289, 0.1004, 0.8498], ["Zr", 0.1826, 0.6403, 0.7481], ["O", 0.2222, 0.1828, 0.7503], ["O", 0.8321, 0.1747, 0.6734], ["O", 0.8666, 0.8666, 0.7218], ["O", 0.8162, 0.6542, 0.6725], ["O", 0.2995, 0.6365, 0.9577], ["Zr", 0.459, 0.3879, 0.8715], ["O", 0.1867, 0.3458, 0.6719], ["O", 0.3341, 0.6516, 0.6669], ["O", 0.8462, 0.6454, 0.9585], ["Zr", 0.9786, 0.3745, 0.8143], ["O", 0.9133, 0.5343, 0.7935], ["Sc", 0.3011, 0.9646, 0.6874], ["Zr", 0.5524, 0.8996, 0.8715], ["O", 0.3517, 0.4299, 0.7776], ["O", 0.1407, 0.4902, 0.7826], ["O", 0.9998, 0.4735, 0.9594], ["O", 0.2721, 0.1904, 0.8577], ["Zr", 0.7675, 0.5167, 0.8227], ["O", 0.6134, 0.3636, 0.7291], ["O", 0.5591, 0.6281, 0.7255], ["Zr", 0.1541, 0.4608, 0.9272], ["Zr", 0.5133, 0.1725, 0.9337], ["Zr", 0.0462, 0.61, 0.8706], ["O", 0.2628, 0.3788, 0.9024], ["O", 0.3994, 0.1507, 0.7807], ["Zr", 0.6398, 0.5105, 0.6965], ["O", 0.1737, 0.8221, 0.956], ["O", 1.0, 0.0263, 0.6705], ["O", 0.2423, 0.8175, 0.7767], ["Sc", 0.9844, 0.355, 0.7003], ["O", 0.7329, 0.8915, 0.7733], ["O", 0.365, 0.7148, 0.7243], ["O", 0.4312, 0.5033, 0.8424], ["O", 0.4806, 0.9943, 0.9577], ["O", 0.7096, 0.8511, 0.9576], ["O", 0.5843, 0.3433, 0.8441], ["O", 0.1447, 0.9881, 0.7129], ["O", 0.8255, 0.6259, 0.7363], ["Zr", 0.8445, 0.4644, 0.9344], ["O", 0.0102, 0.1854, 0.721], ["Zr", 0.3379, 0.806, 0.9319], ["O", 0.1541, 0.8137, 0.8631], ["O", 0.382, 0.0209, 0.832], ["Zr", 0.0872, 0.1883, 0.8561], ["Zr", 0.4389, 0.3304, 0.7575], ["O", 0.6761, 0.8308, 0.8596], ["Zr", 0.8496, 0.027, 0.9306], ["O", 0.1527, 0.9887, 0.9087], ["Sc", 0.3879, 0.8633, 0.807], ["Zr", 0.5426, 0.777, 0.747], ["Zr", 0.8376, 0.8079, 0.8543], ["Zr", 0.7845, 0.237, 0.8759], ["O", 0.9956, 0.4815, 0.6705], ["O", 0.1226, 0.8192, 0.6671], ["O", 0.6006, 0.5432, 0.8963], ["Zr", 0.8455, 0.7925, 0.7665], ["O", 0.8357, 0.8274, 0.9085], ["O", 0.9822, 0.4936, 0.7344], ["O", 0.3036, 0.1393, 0.669], ["O", 0.3826, 0.3602, 0.7133], ["O", 0.1404, 0.7782, 0.7256], ["O", 0.9688, 0.4047, 0.9035], ["Sc", 0.5991, 0.1795, 0.7023], ["Zr", 0.8237, 0.9989, 0.6949], ["O", 0.1706, 0.32, 0.9576], ["O", 0.6621, 0.9738, 0.7268], ["Zr", 0.1871, 0.1849, 0.6991], ["O", 0.6455, 0.3477, 0.6726], ["O", 0.7317, 0.0565, 0.8997], ["Zr", 0.0005, 0.8213, 0.9318], ["O", 0.765, 0.2419, 0.7333], ["O", 0.4108, 0.0668, 0.7245], ["O", 0.8457, 0.1562, 0.9592], ["O", 0.4146, 0.7074, 0.7842], ["O", 0.1548, 0.3268, 0.8205], ["Zr", 0.9819, 0.7837, 0.7019], ["O", 0.9614, 0.6427, 0.9107], ["Zr", 0.7981, 0.4286, 0.755], ["O", 0.8745, 0.6469, 0.8581], ["O", 0.9495, 0.2112, 0.7815], ["O", 0.0163, 0.0028, 0.9566], ["Zr", 0.2129, 0.1927, 0.9272]]}, "definitions": "The barrier for holes is the channel's valence edge less the insulator's, and that for electrons is the insulator's conduction edge less the channel's. By our own rule, the glass's valence edge passes over one filled level for every 20 anions, which in oxides usually puts it 0.2 to 0.7 eV under the highest, and with nitrogen can put it further. Its conduction edge passes over up to as many empty levels that are spread over fewer than ten atoms.", "run_times": ["r²SCAN and HSE06 on the channel's crystal (4 atoms): 11 s on 16 vCPUs (Intel Xeon).", "melt, quench and vibrations of the glass with PET-MAD, 6 runs (103 atoms): 1,187 to 2,094 s each on 4 vCPUs (AMD EPYC, Intel Xeon).", "r²SCAN relaxation of the glass in the DFT code, 6 runs (103 atoms): 127 to 1,680 s each on 16 vCPUs (AMD EPYC, Intel Xeon).", "levels of the glass in the DFT code, once with HSE06 and twice with dielectric-dependent PBE0, 6 runs (103 atoms): 206 to 635 s each on 16 vCPUs (AMD EPYC, Intel Xeon).", "melt and quench of the insulator on the channel with PET-MAD, 10 runs (283 atoms): 643 to 2,051 s each on 16 vCPUs (AMD EPYC, Intel Xeon).", "r²SCAN relaxation of the stack in the DFT code, 10 runs (373 atoms): 354 to 1,559 s each on 16 vCPUs (AMD EPYC, Intel Xeon)."]}